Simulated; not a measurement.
{"formula": "SrYCuSe2S", "space_group": "Cmcm", "property": "relaxed structure and formation energy", "method": {"name": "r²SCAN", "program": "dft", "known_error": "On compounds other than oxides and halides in our tests, it missed measured formation enthalpies by 0.06 eV per atom and volumes by 1.6% on average. Its competing phases and elements may have used any of our builds. Put on one zero, their energies agreed within 0.13 meV per atom in nine of ten, but about one magnetic run in fifty ended in another state."}, "notes": ["A learned potential took the relaxation's first steps, and DFT finished it. No distortion of lower symmetry was looked for, except any that an order of spins or orbitals brings, so the crystal may be unstable against one.", "The hull is built from a list of measured and predicted phases of these elements, in the same method. Most of those were relaxed by a learned potential and then loosely by DFT, which in a few left the potential's cell as it was.", "In our tests the cohesive energies of 22 transition metals missed by 0.4 eV per atom on average, and a compound carries its elements' errors in proportion.", "Our list of phases has no other structure of this formula, so none was compared.", "r²SCAN puts Cu's and Ag's filled d levels too high, so such a compound's gap is typically 0.6 to 1.1 eV too narrow, and can close."], "values": {"formation_energy_eV_per_atom": -1.857, "energy_above_hull_meV_per_atom": 0, "cohesive_energy_eV_per_atom": 4.83, "band_gap_eV": 1.36, "gap_is_direct": false, "least_direct_gap_eV": 1.64, "density_g_per_cm3": 5.11, "volume_Å3_per_atom": 23.28, "magnetic_order": "none", "dimensions_of_bonding": 3, "is_polar": false, "nearest_neighbours_Å": {"Cu–S": 2.39, "Cu–Se": 2.45, "Y–S": 2.75, "Sr–S": 3.03}, "neighbours": {"Sr": "2 S at 3.03 Å and 6 Se (4 at 3.20 and 2 at 3.51 Å)", "Y": "2 S at 2.75 Å, 4 Se at 2.85 Å and 4 Cu at 3.29 Å [YS₂Se₄ octahedron]", "Cu": "2 S at 2.39 Å, 2 Se at 2.45 Å and 4 Y at 3.29 Å [CuS₂Se₂ tetrahedron, angles 101 to 115°]", "Se": "1 Cu at 2.45 Å, 2 Y at 2.85 Å and 3 Sr (2 at 3.20 and 1 at 3.51 Å)", "S": "2 Cu at 2.39 Å (115° apart), 2 Y at 2.75 Å and 2 Sr at 3.03 Å"}, "shortest_distances_of_other_pairs_Å": {"Sr–Cu": 3.54}, "lowest_mixture_of_other_formulas": [{"formula": "SrYCuSe3", "space_group": "Cmcm", "share_of_atoms": 0.667, "formation_energy_eV_per_atom": -1.799, "structure_is_by_analogy": true}, {"formula": "SrYCuS3", "space_group": "Pnma", "share_of_atoms": 0.333, "formation_energy_eV_per_atom": -1.954, "structure_is_by_analogy": true}], "energy_above_that_mixture_meV_per_atom": -6}, "structure": {"cell": {"a": 4.041, "b": 13.399, "c": 10.32}, "sites": [["Sr", "4c", 0, 0.2613, 0.25], ["Y", "4a", 0, 0, 0], ["Cu", "4c", 0, 0.5253, 0.25], ["Se", "8f", 0, 0.3586, 0.5661], ["S", "4c", 0, 0.9294, 0.25]], "relaxed_in": "r²SCAN", "before_relaxation": {"source": "a calculated one from the Open Quantum Materials Database", "space_group": "Cmcm", "cell": {"a": 4.048, "b": 13.452, "c": 10.332}, "sites": [["Sr", "4c", 0, 0.2619, 0.25], ["Y", "4a", 0, 0, 0], ["Cu", "4c", 0, 0.526, 0.25], ["Se", "8f", 0, 0.3575, 0.5652], ["S", "4c", 0, 0.9289, 0.25]]}}, "notes_on_the_results": {"notes": ["Through its 6 Se and 2 S, Sr shares faces with 2 Sr, edges with 4 Sr, 6 Y and 3 Cu, and corners with 4 Y and 4 Cu. Through its 4 Se and 2 S, Y shares edges with 6 Sr, 2 Y and 4 Cu, and corners with 4 Sr and 2 Y (Y–S–Y 140°). Through its 2 Se and 2 S, Cu shares edges with 3 Sr and 4 Y, and corners with 4 Sr and 2 Cu (Cu–S–Cu 115°).", "The formation energy is relative to fcc Sr (ferromagnetic in r²SCAN, unlike the real metal; the moments lower that metal by about 8 meV per Sr atom), hcp Y (ferromagnetic in r²SCAN, unlike the real metal; the moments lower that metal by about 40 meV per Y atom), fcc Cu, trigonal Se and orthorhombic S₈.", "No moments survive from a start with parallel spins.", "The band gap is indirect, from Γ to the zone-boundary point k = (0, 1, 0). The least direct gap lies at the zone-boundary point k = (0, 1, 0). Here k is in the reciprocal axes of the conventional cell."]}, "run_times": {"relaxation_and_ground_state": ["The learned potential PET-MAD, first guess at the structure, which DFT may not use (12 atoms): 17 s on 4 vCPUs (AMD EPYC).", "r²SCAN single point, 2 runs (12 atoms): 16 s (144 k-points) and 18 s (48 k-points, spin-polarised) on 4 vCPUs (AMD EPYC).", "r²SCAN relaxation (12 atoms, 48 k-points, 5 steps): 19 s on 4 vCPUs (AMD EPYC).", "r²SCAN single point with band energies (12 atoms, 48 k-points, bands at 66 k-points): 10 s on 16 vCPUs (AMD EPYC).", "r²SCAN single point with band energies (12 atoms, 48 k-points, bands at 23 k-points): 8 s on 4 vCPUs (AMD EPYC).", "Together these used 7.9 vCPU-minutes."]}}